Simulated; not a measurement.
{"step": "Si(CH3)3(OC(CF3)(CHC(CF3)(O)))* → hfac* + Si(CH3)3*", "abbreviations": {"hfac": "hexafluoroacetylacetonate, C5HO2F6"}, "face": "Ir(111)", "about": "Part of a network of reactions for the thermal atomic layer deposition of Ir on itself. The slab was cut from the crystal at rev-vdW-DF2's lattice (a = 3.859 Å), and is 11.1 Å thick, with its lowest 67% of atoms held. In rev-vdW-DF2's tests of this slab with Cl, CO and an adatom, a finer k-mesh than the energies' moved an energy of adsorption by up to 0.02 eV (1.0%), a wider cell (where the site was the same) by 0.05 eV (2.3%), and more held layers by 0.06 eV (2.9%), where the percentages are of those energies' mean size.", "method": "Plane-wave PAW DFT in our DFT code. rev-vdW-DF2 made the structures and vibrations, from starts that learned potentials proposed, and r²SCAN+rVV10, optB88-vdW and RPBE are single points on those structures. optB88-vdW is close kin to rev-vdW-DF2, so their agreement shows little, and RPBE has no dispersion, so it binds large fragments too weakly. A star marks what is adsorbed. Each fragment is alone in its cell on a clean face, where a film that grows is crowded and rough. Energies are electronic, with no zero-point energy unless they say so. The slab is Ir150, with its lowest 100 atoms held, in a cell of 1.61 nm² by 30 Å, with a dipole correction. Its k-mesh is 2×2 shifted for structures and 3×3 shifted for energies, which are extrapolated from a Gaussian smearing of 0.2 eV. Each energy had a search for lower electronic states. rev-vdW-DF2's also tested for a magnet, and the other methods have spin only where it found one. Wavenumbers are with the slab held still, so by the reduced mass the stretch of a bond to one of its atoms is too low, by up to about half where that atom is much the lighter. Reactants and products are each at their lowest found, and apart, from runs that aren't among those timed here. For a metal complex that any cycle doses, a whole silane, H2, O2, O3 and N2O, that is only among the forms in which it lands from the gas. Free molecules and solids were relaxed in rev-vdW-DF2 too, in cells and meshes of their own, and each method has one cutoff for them and the slab. Atoms count as bonded within 1.22 times the sum of their covalent radii plus 0.1 Å, and hollows of different stacking aren't told apart.", "search": "The learned potential PET-MAD began 18 scans and 40 guesses with the bonds half made, and refined the lowest, which it also tried at 24 other places. Another learned potential climbed from 32 copies of the lowest tops. DFT tried 1 of the lowest paths, and a lower one may exist. Moves between sites and conformers are taken to be faster than the step. One calculator jumped between all these structures, which is the likely cause of any warning on its trajectory's energy.", "known_errors": ["Against 15 barriers of small molecules on Ru, Rh, Ir and NiAl, derived from measurements (three are those of functionals that match molecular beams, one of them RPBE), the mean absolute error was 0.41 eV (46% of the mean size) in rev-vdW-DF2, 0.50 (55%) in r²SCAN+rVV10, 0.35 (39%) in optB88-vdW and 0.16 (18%) in RPBE. On average rev-vdW-DF2 put the 7 from the gas 0.56 eV (77%) too low, the 5 splittings on the surface 0.29 eV (31%) too low and the 3 recombinations 0.28 eV (22%) too high. In rev-vdW-DF2, 29 differences between them of over 0.2 eV (0.87 on average) were 58% off, and 86% had the right sign. So rev-vdW-DF2 missed our pass mark (0.2 eV and 25%, with differences under 50% off and 85% right in sign). RPBE met it. Trends between faces are barely tested. No measured case had a halogen, a precursor or a large ligand, or was on Mo or a silicide.", "A random 162 steps were searched again on PET-MAD alone, about three times as hard and from another seed. In rev-vdW-DF2 its top was over 0.1 eV lower (about 14% of a typical barrier) in 24, and that much higher in 11. Only 10 of the lower ones were converged saddles that lead to the products, and those were at most 0.5 eV lower.", "As a test of the program alone, VASP made r²SCAN+rVV10 single points on the same structures for 1099 steps of smaller fragments without spin. Its barriers differed from our DFT code's by a mean 0.004 eV (0.6% of their mean size), and by at most 0.03."], "outcome": "The top is a saddle that was converged on DFT's forces, with a negative curvature along its mode. DFT relaxations from its two sides gave the structures before and after it. Those could stop at 0.05 eV/Å, so either may be a shelf and no true minimum.", "top_above_the_reactants_eV": {"rev-vdW-DF2": 1.16, "r²SCAN+rVV10": 1.26, "optB88-vdW": 1.21, "RPBE": 1.34, "range": "0.18 eV, 14% of their mean size (0.10 eV without RPBE)"}, "top_above_the_free_molecule_eV": {"rev-vdW-DF2": -0.92, "r²SCAN+rVV10": -1.55, "optB88-vdW": -0.94, "RPBE": 2.07, "range": "3.62 eV, 264% of their mean size (0.63 eV without RPBE)", "signs": "differ, but only by RPBE's"}, "reaction_energy_eV": {"rev-vdW-DF2": 0.01, "r²SCAN+rVV10": -0.03, "optB88-vdW": 0.09, "RPBE": -0.05, "range": "0.14 eV, of values near zero (0.12 eV without RPBE)", "signs": "differ, but only by RPBE's"}, "rates": {"about": "By transition-state theory, at kT/h over the highest in free energy of the top and the two sides, with no tunnelling, diffusion or count of equivalent paths. Where two fragments meet, a constant is per site, and is to be multiplied by both coverages. The adsorbate's atoms vibrate harmonically on a rigid slab, with imaginary modes and those under 50 cm⁻¹ raised to that, which understates the entropy of what is loosely bound.", "°C": [200, 300, 400], "forward": {"rev-vdW-DF2_zero_point_change_to_the_top_eV": -0.02, "rev-vdW-DF2_prefactor_over_the_top_at_300_°C_per_s": "2.9e+12", "log10_rate_constant_per_s": {"rev-vdW-DF2": [0.3, 2.5, 4.0], "r²SCAN+rVV10": [-0.8, 1.6, 3.2], "optB88-vdW": [-0.2, 2.0, 3.6], "RPBE": [-1.7, 0.8, 2.6], "range": [2.0, 1.7, 1.4], "range_without_RPBE": [1.1, 0.9, 0.8]}}, "backward": {"rev-vdW-DF2_zero_point_change_to_the_top_eV": 0.01, "rev-vdW-DF2_prefactor_over_the_top_at_300_°C_per_s": "1.4e+12", "log10_rate_constant_per_s": {"rev-vdW-DF2": [-0.2, 1.9, 3.5], "r²SCAN+rVV10": [-1.7, 0.7, 2.4], "optB88-vdW": [0.1, 2.2, 3.7], "RPBE": [-2.8, -0.2, 1.6], "range": [2.9, 2.4, 2.1], "range_without_RPBE": [1.8, 1.5, 1.3]}}, "from_the_gas": {"about": "Of an ideal gas that is trapped at every collision, and then either leaves or takes this step, on 15 sites a nm².", "collisions_per_site_and_s_at_10_Pa": [4800.0, 4400.0, 4000.0], "log10_chance_per_collision": {"rev-vdW-DF2": [0.0, -0.5, -1.5], "r²SCAN+rVV10": [0.0, 0.0, 0.0], "optB88-vdW": [0.0, -0.4, -1.3], "RPBE": [-30.5, -26.6, -23.8], "range": [30.5, 26.6, 23.8], "range_without_RPBE": [0.0, 0.5, 1.5]}}}, "in_rev-vdW-DF2": {"apart": {"Si(CH3)3(OC(CF3)(CHC(CF3)(O)))*": "C to 1 Ir (×3); O to 1 Ir", "Si(CH3)3*": "Si to 1 Ir", "hfac*": "O to 1 Ir; C to 1 Ir (×3); O to 2 Ir"}, "along_the_path": {"before": {"eV_against_the_top_on_the_structures_mesh": -1.14, "parting_Si5–O14_Å": 1.75, "bonded": "C to 1 Ir (×3); O to 1 Ir"}, "top": {"eV_against_the_top_on_the_structures_mesh": 0.0, "parting_Si5–O14_Å": 2.16, "bonded": "O to 1 Ir (×2); C to 1 Ir (×3)"}, "after": {"eV_against_the_top_on_the_structures_mesh": -0.97, "parting_Si5–O14_Å": 3.46, "bonded": "Si to 1 Ir; O to 1 Ir (×2); C to 1 Ir (×3)"}}, "at_the_top": {"bonds_to_the_slab_Å": {"O14–Ir(s)": [2.11], "C15–Ir(s)": [2.17], "C16–Ir(s)": [2.16], "C18–Ir(s)": [2.16], "O19–Ir(s)": [2.05]}, "own_bonds_Å": {"C1–Si5": 1.87, "Si5–C6": 1.88, "Si5–C10": 1.91, "Si5–O14": 2.16, "O14–C15": 1.38, "C15–C16": 1.45, "C16–C18": 1.49, "C18–O19": 1.38, "C18–C20": 1.54, "C20–F21": 1.35, "C20–F22": 1.36, "C20–F23": 1.36, "C15–C24": 1.54, "C24–F25": 1.35, "C24–F26": 1.36, "C24–F27": 1.36}, "bader_charge_e": -0.68, "bader_charges_e": {"C1": -0.7, "Si5": 2.52, "C6": -0.72, "C10": -0.67, "O14": -1.08, "C15": 0.5, "C16": -0.07, "C18": 0.5, "O19": -0.94, "C20": 1.74, "F21": -0.64, "F22": -0.62, "F23": -0.64, "C24": 1.74, "F25": -0.64, "F26": -0.62, "F27": -0.64}, "work_function_eV": {"clean": 5.75, "with_it": 5.37}, "d_band_centre_of_the_bonded_atoms_when_clean_eV": -2.13, "largest_move_of_a_slab_atom_Å": 0.23, "wavenumbers_cm-1": "160i 45 55 60 63 63 72 91 93 105 113 120 149 173 177 195 206 216 221 232 239 245 250 294 298 318 394 414 448 471 488 503 516 548 564 583 609 627 658 666 681 687 693 736 760 769 796 798 834 845 910 964 967 1049 1061 1091 1103 1143 1171 1187 1196 1216 1233 1248 1360 1370 1380 1382 1391 1399 1417 2882 2909 2941 2967 2980 3025 3028 3047 3050 3092", "structure_Å": "C1 0.00 0.00 4.28; H2 -0.15 -1.07 4.42; H3 -0.26 0.51 5.23; H4 1.06 0.18 4.09; Si5 -1.06 0.81 2.97; C6 -2.89 0.90 3.37; H7 -3.41 -0.06 3.29; H8 -3.41 1.64 2.74; H9 -2.96 1.25 4.42; C10 -0.44 2.61 3.10; H11 -1.07 3.34 2.58; H12 -0.53 2.80 4.20; H13 0.61 2.76 2.82; O14 -1.40 -1.12 2.06; C15 -1.07 -2.45 2.19; C16 0.24 -3.08 2.18; H17 0.27 -4.06 2.67; C18 1.58 -2.44 2.04; O19 1.52 -1.07 1.92; C20 2.55 -2.84 3.17; F21 3.76 -2.27 3.04; F22 2.06 -2.44 4.38; F23 2.71 -4.18 3.24; C24 -2.09 -3.14 3.12; F25 -1.96 -4.49 3.15; F26 -1.90 -2.69 4.39; F27 -3.37 -2.86 2.80; Ir(s) -1.93 -0.81 0.04; Ir(s) -0.63 -3.22 0.21; Ir(s) 2.17 -3.16 0.10; Ir(s) 0.87 -0.74 0.01"}}, "notes": ["Si(CH3)3(OC(CF3)(CHC(CF3)(O)))* is taken as it lands from the gas, with no full bond from its Si to the slab. A form with one may be much lower, and may be the one in which it lands on another face.", "Whatever has over nine atoms other than H is in a wider cell than the rest. Each energy is taken against its own cell's clean slab.", "In RPBE the reactant lies above the free molecule at this structure, so that method's rates here mean little."], "run_times": ["a search for a fragment's poses with the learned potential PET-MAD (177 atoms): 1,980 s on 16 vCPUs (AMD EPYC).", "a search for a step's saddles with the learned potential PET-MAD (177 atoms): 4,347 s on 16 vCPUs (Intel Xeon).", "rev-vdW-DF2 search for a saddle and its ends in our DFT code, with the learned potential PET-MAD choosing the steps (177 atoms): 1,379 s on 16 vCPUs (AMD EPYC).", "rev-vdW-DF2 relaxation of a slab in our DFT code (150 atoms): 177 s on 16 vCPUs (AMD EPYC).", "a run of our DFT code that needed more memory, 2 runs (150 to 177 atoms): 260 to 280 s each on 16 vCPUs (AMD EPYC, Intel Xeon).", "rev-vdW-DF2 single point on a slab in our DFT code, with a search for lower electronic states, 2 runs (150 to 177 atoms): 899 to 962 s each on 32 vCPUs (AMD EPYC).", "r²SCAN+rVV10 single point on a slab in our DFT code, with a search for lower electronic states, 2 runs (150 to 177 atoms): 475 to 1,072 s each on 16 vCPUs (AMD EPYC, Intel Xeon).", "optB88-vdW single point on a slab in our DFT code, with a search for lower electronic states, 2 runs (150 to 177 atoms): 189 to 336 s each on 16 vCPUs (AMD EPYC).", "RPBE single point on a slab in our DFT code, with a search for lower electronic states, 2 runs (150 to 177 atoms): 123 to 962 s each on 16 vCPUs (AMD EPYC, Intel Xeon).", "rev-vdW-DF2 single point on a slab in our DFT code, with a search for lower electronic states (150 atoms): 111 s on 16 vCPUs (AMD EPYC).", "searches for saddles and their ends with a learned potential, and not DFT (177 atoms): 34 s on one shared H100.", "rev-vdW-DF2 force constants of an adsorbate by finite differences in our DFT code, 5 runs (177 atoms): 1,565 to 6,253 s each on 16 vCPUs (AMD EPYC, Intel Xeon)."]}